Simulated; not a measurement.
{"film": "amorphous In–Zn oxide (In:Zn = 5:1)", "defect": "an oxygen vacancy", "method": "Plane-wave PAW DFT in VASP 6.6.1, with the potentials In_d, Ga_d_GW, Zn, O and H, at 450 eV, in a periodic amorphous cell of about 72 metal atoms, made self-consistent at the one k-point (¼, ¼, ¼). Each run begins with a rough one in PBEsol, which in a charged cell gives a BRMIX warning, as it starts from neutral atoms. Every run is a single point at a structure that r²SCAN relaxed in our DFT code, in a cell that a learned potential had quenched. A defect's structure is a minimum from a search about one site. It needn't be the lowest there, nor its charge the stable one. The cell has one defect for about 100 O, and a uniform background cancels any charge. Its O are matched to the perfect film's by the least movement, which also names any vacant site, and a distance from the defect is from the nearest of that site and its H. r²SCAN and LAK are meta-GGAs, and HSE06 is a screened hybrid. A quadrupole coupling, as NMR sees it, is C_Q = eQV_zz/h, where V_zz is the largest principal value in size of the electric field gradient at the nucleus, with the atoms at rest and no spin. η is that tensor's asymmetry, from 0 to 1, and near 1 the sign of C_Q means little. Q is 2.85783 for ²H, −25.58 for ¹⁷O, 772 for ¹¹⁵In, 107 for ⁷¹Ga and 122 for ⁶⁷Zn, in mb (Pyykkö, Mol. Phys. 116, 1328, 2018), the last good to 8%. The cores are frozen, so their polarisation is left out. The atoms described are any H, any hydroxyl's O, the nearest metal to any H on metal and, where electrons are trapped, the nearby metal or pair of metals whose spheres gain most s electrons in r²SCAN. Beside an H, those must also match the metals that hold the electrons in our DFT code. If that leaves no O or no metal, the most changed one is added, which is that within 4 Å whose 1s level the defect moves most, up or down. In, Ga and Zn count as bonded to O within 2.65, 2.35 and 2.5 Å, and to H within 2.45, 2.2 and 2.25, and H to O within 1.3.", "film's_making": "The film is modelled by 7 cubic, periodic and stoichiometric cells of 174 atoms, with no surface and no hydrogen of their own. A learned potential cooled each from a melt, at 30 K/ps from 1,900 to 700 K, at no pressure. Most compositions were cooled more slowly, but those like this one then tend to crystallise. 1 more of this film's cells was dropped for beginning to crystallise. r²SCAN relaxed the cells to zero pressure, though a cube keeps a shear stress of about 1 GPa, and aged them: it put a vacancy (neutral, and +2) or a proton at each O, or a hydride beside each metal atom, relaxed, undid that and relaxed again, and kept any form that was over 0.04 eV lower with no O–O or metal–metal bond. A wider search can still find lower ones. A sputtered or ALD film isn't made so, and its structure may differ.", "known_errors": "Against PySCF's r²SCAN with all electrons in 11 small molecules, the gradients at In, Ga and Zn were on average 10 to 12% too small with the usual potentials, and 2 to 4% with semicore ones, which free the next s and p shells. With either they were about 4% too small at O, and 3% too large at H. In four cells of amorphous InGaZnO₄, semicore potentials raised In's by 10%, Ga's by 9% and Zn's by 4%. No value here is corrected for that. In five defects' cells with the usual potentials, a cutoff of 600 eV or four k-points moved an element's in r²SCAN by under 1% on average. No larger cell was tried, and no second code has repeated a film.", "lab_check": "Against seven measured couplings of Zn, Ga and O in crystalline oxides and hydroxides, r²SCAN's median miss was 20%, which misses our bar of 15%, LAK's 20% and HSE06's 18%. r²SCAN's were 20 to 26% too small at three Ga, 43% at the one Zn, and up to 17% too large at three O. With semicore potentials, which we tried afterwards, its median miss was 18%. We found none at In or H, or in a film.", "series": "Quadrupole couplings: oxygen vacancies in amorphous In–Zn oxide (In:Zn = 5:1)", "cell": {"name": "cell 7, site 101, from a later search", "atoms_with_no_defect": "In60 Zn12 O102", "side_Å": 13.26, "film's_density_g/cm³": 6.63}, "charge": "+2", "metals_about_the_vacant_site_in_the_perfect_film": "In4", "atoms_within_4_Å_of_the_defect_or_described_below,_by_their_numbers_in_this_cell,_xyz_in_Å": "the vacant site: 0.00 0.00 0.00; O 75: 1.07 0.15 -0.95; In 29: -0.58 -0.92 -1.89; In 6: 1.59 -1.56 0.14; O 156: -2.19 -0.62 -0.53; In 15: -1.94 1.14 0.68; In 7: 1.47 1.90 0.17; O 96: -0.37 2.37 0.99; O 164: 1.77 -0.41 1.88; In 2: -0.08 -1.01 2.79; O 158: -1.98 -0.34 2.20; O 109: 0.67 -2.65 -1.33; O 117: -1.40 0.99 -2.54; O 124: 0.23 -2.77 1.55; O 171: 1.04 3.22 -1.53; O 135: 2.45 2.43 1.93; O 160: 3.69 -1.47 0.08; O 98: -3.26 2.16 -0.71", "about_this_form": ["The perfect film here is a lower form of the cell, to which the search for this defect led."], "nuclei": [{"nucleus": "¹⁷O of atom 160", "is": "the most changed O within 4 Å", "neighbours_(and_how_many_O_each_metal_has)": "Zn at 1.99 Å (4 O), In at 2.10 Å (5 O), In at 2.20 Å (5 O), In at 2.38 Å (5 O)", "from_the_defect_Å": 3.97, "in_the_perfect_film": "Zn at 1.94 Å (4 O), In at 2.10 Å (6 O), In at 2.29 Å (5 O), In at 2.34 Å (5 O)", "moved_from_there_Å": 0.17, "in_the_perfect_film_in_r²SCAN": {"C_Q_MHz": -0.64, "η": 0.93}, "C_Q_MHz": {"r²SCAN": -1.75, "LAK": -1.71, "HSE06": -1.86}, "η": {"r²SCAN": 0.07, "LAK": 0.06, "HSE06": 0.07}}, {"nucleus": "¹¹⁵In of atom 15", "is": "the most changed metal within 4 Å", "neighbours": "O at 2.02, 2.12, 2.15, 2.17 and 2.20 Å; nearest metal In at 3.17 Å", "from_the_defect_Å": 2.36, "in_the_perfect_film": "O at 2.06, 2.12, 2.18, 2.20, 2.27 and 2.29 Å; nearest metal In at 3.21 Å", "moved_from_there_Å": 0.12, "in_the_perfect_film_in_r²SCAN": {"C_Q_MHz": 167, "η": 0.82}, "C_Q_MHz": {"r²SCAN": 209, "LAK": 207, "HSE06": 220}, "η": {"r²SCAN": 0.92, "LAK": 0.92, "HSE06": 0.95}}], "other_atoms_within_4_Å": {"columns": "the atom (and its neighbours), its distance from the defect in Å, C_Q in MHz in the perfect film in r²SCAN, the same here in r²SCAN, LAK and HSE06, and η here in r²SCAN", "rows": ["O 75 (In3, was In4) 1.44 -2.80 -3.27 -2.99 -3.52 0.50", "In 29 (6 O) 2.18 -109 -156 -154 -163 0.33", "In 6 (5 O, was 6 O) 2.23 301 -262 -260 -279 0.10", "O 156 (In3, was In4) 2.33 2.55 2.88 2.74 2.97 0.45", "In 7 (5 O, was 6 O) 2.41 271 216 215 226 0.34", "O 96 (In3) 2.59 4.22 4.92 4.43 5.30 0.12", "O 164 (In3, was In4) 2.61 2.41 2.79 2.60 2.96 0.70", "In 2 (5 O) 2.97 221 174 173 183 0.36", "O 158 (In3Zn) 2.97 3.56 4.01 3.75 4.22 0.63", "O 109 (In3) 3.04 6.10 5.97 5.51 6.27 0.42", "O 117 (In4) 3.07 3.45 3.80 3.55 4.03 0.87", "O 124 (In4) 3.18 2.98 2.86 2.78 2.91 0.84", "O 171 (In3, was In4) 3.71 2.46 2.53 2.26 2.72 0.96", "O 135 (In3) 3.96 5.89 5.99 5.45 6.34 0.23", "O 98 (In4) 3.97 2.40 1.93 1.90 -2.03 0.99"]}, "run_times": ["r²SCAN ground state, with core levels and field gradients, in VASP, 2 runs (173 to 174 atoms): 507 to 649 s each on 16 vCPUs (Intel Xeon).", "LAK ground state, with core levels and field gradients, in VASP (173 atoms): 748 s on 16 vCPUs (AMD EPYC).", "HSE06 ground state, with core levels and field gradients, in VASP (173 atoms): 3,089 s on 16 vCPUs (AMD EPYC)."]}